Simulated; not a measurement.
{"formula": "Ho5NiPb3", "space_group": "P6_3/mcm", "property": "plasma frequency and Fermi velocity", "method": {"name": "r²SCAN", "program": "Our DFT code and BoltzTraP2 26.3.1", "known_error": "In our tests on 28 metals, its plasma frequencies missed the measured ones by 13% in the median and were mostly too high, most of all in the magnets Fe and FeSn, at 1.7 and 2.6 times the measured."}, "notes": ["BoltzTraP2 interpolated the bands from 297 irreducible k-points. The sums over the Fermi surface are at 300 K, without spin–orbit coupling. The plasma frequency is Drude's, unscreened. All electrons are taken to have one mean free path λ, which isn't calculated. Correlations that make electrons heavier are left out.", "The remaining notes are on the crystal's structure and ground state.", "Ho is calculated as trivalent, with its 4f electrons held in the core, so their moment and levels are left out. Its PAW file is pslibrary's, regenerated with an added f projector that was set by agreement with VASP.", "The ground state's values with spin–orbit coupling are our DFT code's without it, plus the changes that VASP finds in r²SCAN, since our DFT code can't add it with our PAW files that hold 4f electrons in the core."], "structure": {"cell": {"a": 9.046, "c": 6.675}, "sites": [["Ho", "4d", "1/3", "2/3", 0], ["Ho", "6g", 0.2363, 0, 0.25], ["Ni", "2b", 0, 0, 0], ["Pb", "6g", 0.5997, 0, 0.25]], "relaxed_in": "r²SCAN", "starting_structure": "a calculated one from the Materials Project"}, "values": {"plasma_frequency_eV": 2.26, "rms_fermi_velocity_1e5_m_per_s": 2.49, "resistivity_times_mean_free_path_1e-16_ohm_m2": 27.0, "lowest_plasma_frequency_eV": 1.75, "highest_plasma_frequency_eV": 3.03, "resistivity_times_mean_free_path_along_best_axis_1e-16_ohm_m2": 17.2, "resistivity_times_mean_free_path_along_worst_axis_1e-16_ohm_m2": 37.9}, "ground_state": {"method": "r²SCAN", "program": "our DFT code", "energy_above_hull_meV_per_atom": 13, "magnetic_order_without_4f_moments": "none"}, "notes_on_the_results": {"notes": ["The plasma frequency is 1.75 eV in the ab plane and 3.03 along c, with a root mean square of 2.26. On their own k-mesh, these sums have 0.83 states per eV and atom at the Fermi level.", "The resistivity times λ is 37.9 × 10⁻¹⁶ Ω m² in the ab plane and 17.2 along c, with a harmonic mean of 27.0."]}, "run_times": {"this_property": ["Our DFT code, r²SCAN single point with band energies, 7 runs (18 atoms, 150 k-points): from 17 s (bands at 20 k-points) to 69 s (bands at 320 k-points) on 16 vCPUs (AMD EPYC), summing to 5.2 min.", "BoltzTraP2, band interpolation and Boltzmann transport, 4 runs (18 atoms, 11 bands): from 3 s (112 irreducible k-points) to 4 s (60 irreducible k-points) on 4 vCPUs (AMD EPYC), summing to 14 s.", "Together these used 83 vCPU-minutes."]}}